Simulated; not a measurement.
{"material": "amorphous SiO₂/largely crystalline HfO₂ with an oxide layer of Pm", "family": "dipole layers between amorphous silica and largely crystalline hafnia", "design": {"dopant": "Pm", "codopant": null, "share": 50}, "added_cations_1e14_per_cm2": {"Pm": 7.26}, "method": "Learned potentials made this structure. NEP89 quenched the two films, and PET-MAD relaxed them, and then, with every mass set to 25 u, melted the middle of the stack at 5000 K, held it at 3200 K for 4.5 ps, cooled it to 1400 K in 9 ps and then to 100 K, and relaxed it. r²SCAN in our DFT code at 500 eV (PAW, Γ point, dipole correction) then relaxed it for up to 12 steps, towards 0.12 eV/Å. Atoms tagged 0 stayed where the potentials put them, and those tagged 2 moved as one body. The undoped stacks' and crystalline oxides' values were calculated beforehand in our DFT code, with the same PAW files. A threshold shift is the vacuum step of a blank, which is the same stack with a layer of HfO₂, less this stack's. The learned potential is poor for open 4f shells, so it melted La in place of Pm, and only the DFT relaxation tells the two apart. There Pm is trivalent, with its 4f electrons held in the core, so their levels are left out of the gap.", "check_against_measurements": "This method missed its check: for six elements, differences between mean shifts were 0.32 V off, where 0.25 was allowed and predicting no change gives 0.44. That supports a large change's direction, and not its size. The other quantities are unchecked. No measured shift was compared for Pm.", "limits": "There is no silicon channel, gate metal or fixed charge, and the layer was put at the interface by hand. The potentials have no explicit long-range electrostatics. PET-MAD's energies favour large dipoles more than r²SCAN's do, so it probably exaggerates differences between layers. The slab's free faces can set its gap. The melt's height is fixed by an assumed volume for each oxide, which the added thickness mostly repeats.", "note": "This is one small glass. Its step scatters from glass to glass by 0.6 to 1.2 V, depending on the layer, so only the mean of many is a prediction. A state's shares are as our DFT code divides it among the atoms, and another division would give other shares.", "caution": "Some of these results are doubtful; see the notes after them.", "zero_of_the_shifts": "The blank only adds HfO₂ to HfO₂, which should shift nothing, yet its vacuum step lies 0.26 ± 0.05 V from that of the stack with no layer, for an unknown cause. So the zero of these shifts is unsure by about that much, and those from the blank were mostly more negative than the measured ones.", "threshold_shift_of_all_cells_V": {"mean": -0.532, "standard_error": 0.08, "cells": 127, "mean_from_the_stack_with_no_layer": -0.267}, "r2SCAN": {"vacuum_step_hafnia_less_silica_eV": -1.607, "slab_gap_eV": 3.839, "highest_filled_state_shares": {"O": 0.96, "Si": 0.03, "Hf": 0.0, "Pm": 0.01}, "lowest_empty_state_shares": {"O": 0.4, "Si": 0.0, "Hf": 0.6, "Pm": 0.0}, "threshold_shift_V": 0.341, "largest_force_left_eV_per_angstrom": 0.155, "dopants": {"Pm": {"effective_coordination_number": 5.35, "oxygen_bond_angstrom": 2.378, "share_of_its_oxygens_on_Si": 0.69, "share_of_its_oxygens_on_Hf": 0.4}}, "Si_O_Si_bridges": 39, "oxygens_on_one_Si": 19, "O_O_bonds": 0}, "structure_from_the_learned_potentials": {"cell_angstrom": [10.5, 10.5, 30.0], "elements": "O O Si O O O O O O Si Si O Si Si Si O O O Si O O O Si O O O Si Si O O Si O O O Si O Si O O Si O O O O O Si O Si O Si Si O O Si Si Si O O O O O Si O O O O Si Si O O O O Hf O O Hf Hf O O Hf O O O Hf O O O O O O O O O Hf O O O Hf Hf O O Hf O Hf O O Hf O Hf O Hf O O O Hf O Hf Hf O O O O O Hf Hf O Hf Hf Hf Hf O O O O O O Hf O O O O Hf O O Pm O Pm O O O O O O Pm O Pm Pm Pm Pm O O O O Pm", "tags": "01111011100000101111101111100001011011100010001001100011011011101101010121122121111122211211222211222111122221212111122222112112111111221122222211111111111111111111", "positions_angstrom": [[4.499, 5.243, 8.323], [2.118, 2.848, 9.938], [10.409, 6.764, 14.815], [0.069, 5.234, 18.796], [9.907, 2.758, 9.79], [5.368, 9.921, 8.153], [9.346, 10.05, 14.835], [9.569, 9.191, 12.423], [6.419, 6.464, 13.148], [0.792, 3.009, 8.974], [7.914, 2.068, 6.699], [8.447, 5.785, 8.833], [2.76, 0.124, 5.959], [0.438, 2.083, 6.189], [7.912, 6.412, 10.234], [2.792, 8.955, 5.546], [7.122, 9.028, 13.528], [8.41, 8.005, 10.308], [5.952, 7.866, 13.86], [6.244, 6.33, 10.149], [2.098, 9.903, 12.029], [0.823, 3.657, 5.804], [2.009, 8.806, 10.824], [5.95, 1.102, 10.181], [8.568, 5.588, 11.428], [7.75, 2.337, 11.243], [5.953, 4.912, 13.446], [3.788, 9.513, 8.346], [1.086, 4.467, 8.255], [6.609, 2.054, 5.694], [2.963, 7.455, 6.376], [0.29, 5.625, 13.74], [4.731, 3.863, 6.069], [4.496, 4.939, 18.41], [5.206, 5.123, 9.767], [4.02, 1.155, 5.54], [3.084, 3.491, 11.123], [4.596, 8.426, 13.221], [0.493, 8.895, 10.19], [8.201, 5.135, 7.376], [9.337, 1.757, 5.946], [6.716, 5.608, 6.807], [10.057, 1.859, 12.168], [8.079, 3.522, 7.403], [2.84, 0.066, 7.578], [6.01, 0.874, 8.569], [2.336, 7.346, 11.31], [5.057, 2.26, 6.227], [9.622, 5.495, 6.605], [9.184, 1.694, 10.814], [6.096, 2.72, 10.973], [3.342, 8.028, 7.853], [1.396, 0.926, 5.499], [5.08, 5.308, 6.794], [8.721, 8.966, 13.833], [0.483, 5.972, 17.357], [7.493, 1.018, 7.89], [6.236, 3.843, 12.262], [8.982, 7.456, 14.382], [1.676, 6.366, 6.393], [6.07, 3.745, 9.716], [3.949, 1.15, 15.235], [9.062, 0.148, 10.324], [4.261, 6.503, 5.996], [3.301, 9.484, 9.925], [7.462, 4.955, 18.745], [0.707, 5.04, 6.743], [9.486, 9.128, 10.764], [0.707, 1.94, 7.771], [7.139, 4.378, 14.505], [5.08, 1.998, 7.84], [3.93, 4.9, 10.77], [9.112, 4.678, 22.962], [7.98, 7.803, 17.461], [2.151, 3.899, 12.344], [3.861, 2.091, 24.068], [7.361, 2.092, 24.07], [1.792, 5.248, 16.838], [5.61, 6.04, 24.443], [9.577, 1.141, 16.466], [0.143, 2.262, 20.03], [8.957, 7.231, 20.211], [9.072, 10.296, 20.767], [0.547, 0.302, 20.172], [0.357, 8.814, 22.686], [9.113, 3.236, 24.492], [3.86, 8.814, 22.683], [1.128, 7.773, 15.063], [5.407, 10.108, 20.908], [3.864, 6.092, 22.484], [5.548, 1.336, 19.021], [5.47, 7.095, 20.217], [7.355, 8.812, 22.685], [9.105, 9.926, 22.969], [7.358, 6.094, 22.484], [9.106, 0.792, 24.442], [1.945, 4.931, 20.841], [0.602, 6.63, 20.342], [5.608, 9.93, 22.972], [7.365, 3.564, 22.676], [2.11, 3.233, 24.486], [9.356, 3.518, 19.329], [5.733, 4.569, 20.81], [7.325, 6.073, 20.391], [7.667, 2.458, 19.676], [0.361, 6.094, 22.483], [5.613, 4.68, 22.961], [5.609, 0.795, 24.449], [0.357, 7.337, 24.072], [9.92, 2.839, 17.462], [3.859, 7.338, 24.072], [6.412, 3.463, 16.943], [9.104, 8.482, 24.497], [10.138, 10.394, 18.147], [7.194, 0.611, 20.313], [2.427, 10.07, 20.91], [9.139, 8.7, 18.824], [0.359, 2.09, 24.066], [2.108, 6.038, 24.439], [3.863, 3.562, 22.674], [2.109, 0.791, 24.439], [0.356, 0.843, 22.483], [8.998, 4.784, 20.905], [5.837, 3.421, 18.856], [7.355, 7.338, 24.073], [8.892, 2.331, 14.863], [6.951, 2.387, 15.402], [2.108, 9.925, 22.967], [4.05, 8.473, 20.378], [3.837, 5.299, 20.215], [9.833, 5.9, 16.163], [7.355, 9.688, 18.991], [3.072, 1.035, 13.874], [0.493, 8.681, 19.989], [3.866, 0.843, 22.485], [2.108, 8.481, 24.495], [3.803, 1.004, 20.024], [3.636, 2.346, 16.252], [7.356, 0.844, 22.486], [0.361, 3.563, 22.672], [5.606, 8.485, 24.501], [2.112, 4.677, 22.961], [9.109, 6.04, 24.441], [5.611, 3.238, 24.487], [1.922, 9.451, 17.152], [0.452, 7.507, 17.884], [2.096, 3.098, 17.66], [5.489, 1.287, 14.578], [1.011, 0.836, 15.953], [4.041, 9.43, 18.698], [4.366, 2.438, 11.383], [3.755, 2.99, 19.794], [5.95, 7.673, 15.481], [0.795, 0.527, 13.578], [2.168, 0.88, 18.809], [9.199, 4.076, 12.911], [4.361, 0.003, 12.2], [7.262, 5.904, 16.495], [6.024, 9.554, 17.077], [3.906, 10.219, 16.034], [4.492, 4.969, 14.042], [7.52, 0.865, 16.619], [2.673, 7.097, 19.943], [2.644, 6.064, 13.158]]}, "structure_after_r2SCAN": {"cell_angstrom": [10.5, 10.5, 30.0], "elements": "O O Si O O O O O O Si Si O Si Si Si O O O Si O O O Si O O O Si Si O O Si O O O Si O Si O O Si O O O O O Si O Si O Si Si O O Si Si Si O O O O O Si O O O O Si Si O O O O Hf O O Hf Hf O O Hf O O O Hf O O O O O O O O O Hf O O O Hf Hf O O Hf O Hf O O Hf O Hf O Hf O O O Hf O Hf Hf O O O O O Hf Hf O Hf Hf Hf Hf O O O O O O Hf O O O O Hf O O Pm O Pm O O O O O O Pm O Pm Pm Pm Pm O O O O Pm", "tags": "01111011100000101111101111100001011011100010001001100011011011101101010121122121111122211211222211222111122221212111122222112112111111221122222211111111111111111111", "positions_angstrom": [[4.499, 5.243, 8.323], [2.141, 2.825, 9.906], [10.395, 6.542, 14.625], [0.072, 5.556, 18.705], [9.916, 2.745, 9.796], [5.368, 9.921, 8.153], [9.55, 10.049, 14.797], [9.68, 9.202, 12.387], [6.4, 6.569, 13.092], [0.792, 3.009, 8.974], [7.914, 2.068, 6.699], [8.447, 5.785, 8.833], [2.76, 0.124, 5.959], [0.438, 2.083, 6.189], [7.901, 6.417, 10.23], [2.792, 8.955, 5.546], [7.271, 9.095, 13.572], [8.408, 8.011, 10.311], [6.033, 7.994, 13.822], [6.23, 6.344, 10.131], [2.042, 9.937, 11.966], [0.823, 3.657, 5.804], [1.997, 8.778, 10.819], [5.939, 1.095, 10.18], [8.522, 5.588, 11.422], [7.751, 2.319, 11.22], [5.921, 5.018, 13.383], [3.788, 9.513, 8.346], [1.086, 4.467, 8.255], [6.609, 2.054, 5.694], [2.963, 7.455, 6.376], [0.092, 5.289, 13.639], [4.731, 3.863, 6.069], [4.721, 5.19, 18.303], [5.204, 5.128, 9.764], [4.02, 1.155, 5.54], [3.097, 3.465, 11.102], [4.752, 8.691, 13.182], [0.507, 8.846, 10.12], [8.201, 5.135, 7.376], [9.337, 1.757, 5.946], [6.716, 5.608, 6.807], [10.024, 1.846, 12.182], [8.079, 3.522, 7.403], [2.84, 0.066, 7.578], [6.01, 0.874, 8.569], [2.336, 7.34, 11.353], [5.057, 2.26, 6.227], [9.622, 5.495, 6.605], [9.195, 1.669, 10.803], [6.096, 2.723, 10.966], [3.342, 8.028, 7.853], [1.396, 0.926, 5.499], [5.08, 5.308, 6.794], [8.862, 8.965, 13.806], [0.581, 6.146, 17.225], [7.493, 1.018, 7.89], [6.281, 3.858, 12.268], [9.054, 7.429, 14.308], [1.676, 6.366, 6.393], [6.077, 3.753, 9.717], [3.995, 1.158, 15.097], [9.088, 0.131, 10.299], [4.261, 6.503, 5.996], [3.31, 9.469, 9.931], [7.589, 5.11, 18.625], [0.707, 5.04, 6.743], [9.52, 9.109, 10.731], [0.707, 1.94, 7.771], [7.1, 4.497, 14.469], [5.08, 1.998, 7.84], [3.924, 4.88, 10.759], [9.191, 4.854, 22.846], [7.976, 7.865, 17.405], [2.161, 3.792, 12.334], [3.94, 2.268, 23.951], [7.44, 2.268, 23.953], [1.834, 5.238, 16.86], [5.689, 6.217, 24.326], [9.578, 1.231, 16.342], [0.203, 2.416, 19.888], [9.022, 7.45, 20.136], [9.154, 10.456, 20.681], [0.577, 0.461, 20.062], [0.436, 8.991, 22.57], [9.192, 3.412, 24.375], [3.939, 8.99, 22.567], [1.265, 7.354, 14.642], [5.483, 10.279, 20.791], [3.944, 6.268, 22.367], [5.625, 1.512, 18.954], [5.575, 7.293, 20.132], [7.434, 8.989, 22.568], [9.184, 10.103, 22.853], [7.438, 6.27, 22.367], [9.185, 0.968, 24.325], [2.007, 5.096, 20.738], [0.682, 6.77, 20.29], [5.687, 10.107, 22.856], [7.444, 3.74, 22.559], [2.189, 3.41, 24.369], [9.438, 3.708, 19.187], [5.821, 4.752, 20.705], [7.414, 6.259, 20.259], [7.775, 2.615, 19.569], [0.44, 6.271, 22.366], [5.692, 4.856, 22.844], [5.688, 0.972, 24.332], [0.436, 7.514, 23.956], [9.975, 2.943, 17.334], [3.938, 7.514, 23.956], [6.528, 3.569, 16.872], [9.184, 8.658, 24.38], [10.195, 10.554, 18.044], [7.273, 0.76, 20.174], [2.484, 10.262, 20.787], [9.22, 8.805, 18.637], [0.438, 2.267, 23.95], [2.187, 6.215, 24.322], [3.942, 3.739, 22.557], [2.188, 0.968, 24.323], [0.436, 1.02, 22.366], [9.099, 4.964, 20.787], [5.937, 3.593, 18.758], [7.434, 7.514, 23.957], [8.815, 2.386, 14.775], [6.893, 2.438, 15.322], [2.187, 10.102, 22.851], [4.133, 8.63, 20.277], [3.915, 5.44, 20.052], [9.866, 5.901, 16.107], [7.467, 9.857, 18.845], [3.055, 0.999, 13.788], [0.598, 8.803, 19.763], [3.946, 1.02, 22.368], [2.188, 8.657, 24.378], [3.869, 1.219, 19.912], [3.725, 2.413, 16.064], [7.435, 1.02, 22.369], [0.44, 3.74, 22.555], [5.685, 8.661, 24.385], [2.192, 4.854, 22.844], [9.188, 6.217, 24.324], [5.69, 3.414, 24.37], [2.044, 9.695, 17.205], [0.598, 7.755, 17.47], [1.986, 3.004, 17.263], [5.507, 1.311, 14.41], [1.061, 1.046, 15.88], [4.124, 9.546, 18.569], [4.393, 2.435, 11.388], [3.838, 3.198, 19.649], [6.022, 7.74, 15.449], [0.824, 0.566, 13.494], [2.249, 1.054, 18.666], [8.949, 3.958, 12.819], [4.262, 0.049, 12.069], [7.335, 5.966, 16.397], [6.087, 9.574, 16.989], [3.971, 10.281, 15.99], [4.438, 5.074, 13.908], [7.5, 0.879, 16.483], [2.752, 7.256, 19.864], [2.485, 5.925, 13.084]]}, "notes_on_the_results": {"known_limit": "Where our DFT code holds a lanthanide's 4f shell in the core, it uses pslibrary's PAW files with an added f projector. That projector was set by agreement with VASP, so a repeat in VASP isn't wholly independent. "}, "run_times": ["melt and quench of 2 cells with the learned potential PET-MAD, 64 runs (164 atoms): 2,072 to 5,028 s each on 4 vCPUs (AMD EPYC, Intel Xeon).", "r²SCAN relaxation in our DFT code, 128 runs (164 atoms): 156 to 1,005 s each on 16 vCPUs (AMD EPYC, Intel Xeon).", "HSE06 single point in our DFT code, 4 runs (164 atoms): 430 to 716 s each on 16 vCPUs (AMD EPYC, Intel Xeon)."]}